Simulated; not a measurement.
{"material": "amorphous SiO₂/largely crystalline HfO₂ with an oxide layer of 75% V and 25% Ta", "family": "dipole layers between amorphous silica and largely crystalline hafnia", "design": {"dopant": "Ta", "codopant": "V", "share": 75}, "added_cations_1e14_per_cm2": {"Ta": 1.81, "V": 5.44}, "method": "Learned potentials made this structure. NEP89 quenched the two films, and PET-MAD relaxed them, and then, with every mass set to 25 u, melted the middle of the stack at 5000 K, held it at 3200 K for 4.5 ps, cooled it to 1400 K in 9 ps and then to 100 K, and relaxed it. r²SCAN at 500 eV (PAW, Γ point, dipole correction) then relaxed it for up to 12 steps, towards 0.12 eV/Å. Atoms tagged 0 stayed where the potentials put them, and those tagged 2 moved as one body. The undoped stacks' and crystalline oxides' values were calculated beforehand in the DFT code, with the same PAW files. A threshold shift is the vacuum step of a blank, which is the same stack with a layer of HfO₂, less this stack's.", "check_against_measurements": "This method missed its check: for six elements, differences between mean shifts were 0.32 V off, where 0.25 was allowed and predicting no change gives 0.44. That supports a large change's direction, and not its size. The other quantities are unchecked. No measured shift was compared for V.", "limits": "There is no silicon channel, gate metal or fixed charge, and the layer was put at the interface by hand. The potentials have no explicit long-range electrostatics. PET-MAD's energies favour large dipoles more than r²SCAN's do, so it probably exaggerates differences between layers. The slab's free faces can set its gap. The melt's height is fixed by an assumed volume for each oxide, which the added thickness mostly repeats.", "note": "This is one small glass. Its step scatters from glass to glass by 0.6 to 1.2 V, depending on the layer, so only the mean of many is a prediction. A state's shares are as the DFT code divides it among the atoms, and another division would give other shares.", "zero_of_the_shifts": "The blank only adds HfO₂ to HfO₂, which should shift nothing, yet its vacuum step lies 0.26 ± 0.05 V from that of the stack with no layer, for an unknown cause. So the zero of these shifts is unsure by about that much, and those from the blank were mostly more negative than the measured ones.", "threshold_shift_of_all_cells_V": {"mean": -0.383, "standard_error": 0.068, "cells": 124, "mean_from_the_stack_with_no_layer": -0.123}, "r2SCAN": {"vacuum_step_hafnia_less_silica_eV": -2.21, "slab_gap_eV": 2.08, "highest_filled_state_shares": {"O": 0.95, "Si": 0.04, "Hf": 0.0, "V": 0.01, "Ta": 0.0}, "lowest_empty_state_shares": {"O": 0.27, "Si": 0.0, "Hf": 0.02, "V": 0.7, "Ta": 0.0}, "threshold_shift_V": 0.55, "largest_force_left_eV_per_angstrom": 0.112, "dopants": {"Ta": {"effective_coordination_number": 5.08, "oxygen_bond_angstrom": 1.946, "share_of_its_oxygens_on_Si": 0.0, "share_of_its_oxygens_on_Hf": 0.73}, "V": {"effective_coordination_number": 3.86, "oxygen_bond_angstrom": 1.716, "share_of_its_oxygens_on_Si": 0.17, "share_of_its_oxygens_on_Hf": 0.61}}, "Si_O_Si_bridges": 45, "oxygens_on_one_Si": 7, "O_O_bonds": 0}, "structure_from_the_learned_potentials": {"cell_angstrom": [10.5, 10.5, 30.0], "elements": "O O O O O O Si O O O O Si O Si O O O O O O Si Si O O O Si O O Si Si O O Si O O O Si Si O O O Si O Si O Si O O O O O Si Si Si O O Si Si O Si O Si O Si O O O Si O O O Si O Hf Hf O O Hf O Hf Hf O O Hf O O Hf O O O O O Hf Hf Hf O O O O O O Hf O Hf O O O Hf O Hf O Hf Hf Hf O O Hf O O O O O O Hf O O O O O O O O Hf O O O Hf Hf O O Hf Hf O O O O V O O O V O O O O O O Ta V Ta O O O O O O V O O V O V", "tags": "0111001010010010101010111001010000101100101101000110011100100100110111011222112211222222211111112221222212221112211111212111122211211221212221111111111111111111111111111111", "positions_angstrom": [[5.513, 0.102, 5.577], [9.643, 0.877, 10.01], [1.136, 4.158, 13.622], [6.543, 7.138, 10.236], [1.048, 9.253, 6.34], [4.401, 6.578, 8.465], [4.319, 3.744, 9.66], [0.268, 1.223, 5.536], [5.553, 0.622, 12.652], [9.171, 1.807, 7.522], [7.974, 6.078, 5.407], [4.587, 4.185, 11.961], [6.774, 4.021, 6.386], [9.333, 6.546, 8.149], [8.151, 0.452, 12.076], [2.059, 8.61, 8.654], [1.192, 7.858, 10.873], [5.366, 3.629, 8.467], [9.673, 6.377, 9.713], [2.837, 3.448, 9.027], [5.193, 7.61, 9.433], [8.251, 4.642, 6.186], [4.581, 5.105, 10.574], [9.0, 8.019, 11.394], [5.922, 4.234, 12.89], [6.03, 10.327, 8.591], [4.247, 4.987, 6.423], [6.38, 0.172, 10.124], [10.263, 1.562, 8.674], [2.446, 8.629, 10.201], [8.074, 7.434, 7.594], [4.642, 2.486, 6.168], [9.298, 1.867, 5.902], [9.106, 3.44, 5.464], [0.394, 0.146, 12.209], [2.879, 0.58, 6.076], [6.662, 10.442, 11.719], [1.694, 5.258, 12.492], [4.71, 0.629, 8.05], [7.489, 8.835, 5.481], [3.941, 5.997, 15.655], [4.408, 0.924, 6.46], [0.171, 6.03, 12.264], [1.941, 0.606, 11.884], [7.22, 0.104, 7.537], [6.481, 5.606, 13.56], [5.75, 8.758, 8.354], [9.016, 5.047, 7.575], [2.831, 7.26, 6.52], [1.821, 2.08, 11.207], [2.524, 10.13, 10.753], [1.318, 0.357, 6.456], [1.547, 7.996, 7.246], [1.624, 3.284, 10.12], [2.282, 6.685, 13.308], [1.644, 4.656, 10.951], [7.268, 7.373, 6.161], [4.265, 6.544, 6.843], [6.628, 8.861, 12.09], [5.257, 3.793, 6.855], [1.049, 0.831, 7.993], [7.436, 7.573, 11.546], [5.643, 7.14, 6.201], [7.098, 10.354, 5.925], [4.54, 2.813, 11.023], [3.985, 8.104, 10.43], [0.276, 7.023, 7.529], [9.603, 0.947, 11.641], [7.542, 6.337, 12.6], [0.301, 2.999, 9.247], [8.124, 0.929, 5.264], [10.29, 7.049, 11.08], [0.821, 2.902, 17.302], [0.222, 1.929, 24.306], [0.222, 7.184, 24.304], [5.475, 3.082, 24.727], [7.356, 4.956, 19.227], [4.5, 0.006, 14.175], [8.976, 8.334, 24.729], [8.973, 9.769, 23.2], [0.266, 0.425, 20.479], [0.097, 2.375, 20.005], [1.967, 8.331, 24.73], [7.222, 7.185, 24.309], [7.222, 0.68, 22.719], [3.722, 0.68, 22.717], [1.972, 4.518, 23.207], [5.473, 8.333, 24.736], [8.973, 5.891, 24.677], [5.22, 1.39, 19.151], [3.308, 2.694, 17.639], [5.925, 6.727, 17.779], [7.031, 5.291, 17.083], [5.483, 8.361, 18.852], [7.192, 0.312, 20.477], [6.965, 7.273, 20.352], [7.226, 3.406, 22.913], [3.722, 5.931, 22.722], [0.225, 5.922, 22.724], [4.5, 7.578, 20.355], [0.224, 3.397, 22.915], [3.722, 7.182, 24.308], [5.469, 0.642, 24.674], [1.971, 9.767, 23.199], [2.852, 0.528, 13.213], [0.222, 8.646, 22.906], [1.975, 5.889, 24.679], [5.474, 4.522, 23.203], [8.999, 6.245, 16.962], [1.879, 3.256, 19.217], [6.762, 1.071, 16.822], [5.472, 9.77, 23.205], [8.976, 4.52, 23.206], [8.916, 3.537, 19.48], [7.794, 2.073, 19.976], [8.911, 4.904, 21.096], [2.071, 1.467, 16.553], [5.408, 10.106, 21.121], [1.97, 3.079, 24.735], [9.5, 7.265, 19.378], [3.723, 3.405, 22.918], [3.677, 9.579, 18.937], [1.821, 4.699, 21.01], [3.699, 0.552, 20.452], [3.816, 8.606, 14.475], [8.971, 0.639, 24.673], [3.723, 8.653, 22.92], [0.222, 0.672, 22.721], [1.977, 10.085, 21.085], [5.408, 9.218, 16.913], [7.221, 5.932, 22.725], [9.53, 3.735, 15.024], [10.244, 4.506, 16.773], [8.973, 3.081, 24.732], [5.47, 5.891, 24.677], [3.216, 5.065, 18.713], [7.223, 1.936, 24.302], [3.498, 6.025, 20.6], [7.222, 8.653, 22.918], [1.971, 0.637, 24.671], [3.721, 1.932, 24.303], [0.277, 6.108, 20.539], [1.83, 7.215, 20.19], [0.899, 1.782, 14.849], [1.875, 0.829, 18.668], [5.792, 3.723, 17.214], [9.478, 7.798, 17.741], [0.536, 7.924, 17.223], [9.734, 2.405, 12.45], [0.141, 9.579, 18.986], [0.038, 2.926, 13.929], [7.028, 9.608, 18.952], [5.185, 6.647, 13.354], [3.006, 7.562, 17.657], [1.53, 5.57, 16.578], [9.0, 10.112, 21.078], [6.558, 9.908, 14.817], [1.879, 9.273, 18.217], [6.879, 9.858, 16.444], [5.161, 2.031, 17.41], [4.121, 1.235, 15.791], [1.954, 9.972, 16.51], [0.19, 4.784, 18.951], [6.896, 5.462, 15.088], [3.311, 4.602, 12.831], [8.574, 3.715, 17.509], [3.023, 5.978, 17.182], [3.015, 2.382, 20.51], [8.399, 8.912, 16.844], [3.731, 6.951, 14.176], [5.462, 5.027, 21.062], [7.063, 5.73, 20.761]]}, "structure_after_r2SCAN": {"cell_angstrom": [10.5, 10.5, 30.0], "elements": "O O O O O O Si O O O O Si O Si O O O O O O Si Si O O O Si O O Si Si O O Si O O O Si Si O O O Si O Si O Si O O O O O Si Si Si O O Si Si O Si O Si O Si O O O Si O O O Si O Hf Hf O O Hf O Hf Hf O O Hf O O Hf O O O O O Hf Hf Hf O O O O O O Hf O Hf O O O Hf O Hf O Hf Hf Hf O O Hf O O O O O O Hf O O O O O O O O Hf O O O Hf Hf O O Hf Hf O O O O V O O O V O O O O O O Ta V Ta O O O O O O V O O V O V", "tags": "0111001010010010101010111001010000101100101101000110011100100100110111011222112211222222211111112221222212221112211111212111122211211221212221111111111111111111111111111111", "positions_angstrom": [[5.513, 0.102, 5.577], [9.542, 0.919, 9.981], [0.913, 4.167, 13.598], [6.439, 7.186, 10.3], [1.048, 9.253, 6.34], [4.401, 6.578, 8.465], [4.31, 3.73, 9.651], [0.268, 1.223, 5.536], [5.251, 0.583, 12.649], [9.171, 1.807, 7.522], [7.974, 6.078, 5.407], [4.422, 4.153, 11.949], [6.774, 4.021, 6.386], [9.333, 6.546, 8.149], [7.927, 0.598, 12.081], [2.059, 8.61, 8.654], [1.081, 7.86, 10.86], [5.366, 3.629, 8.467], [9.585, 6.408, 9.719], [2.837, 3.448, 9.027], [5.13, 7.651, 9.434], [8.251, 4.642, 6.186], [4.465, 5.093, 10.586], [8.889, 8.022, 11.448], [5.727, 4.277, 12.907], [6.03, 10.327, 8.591], [4.247, 4.987, 6.423], [6.271, 0.154, 10.15], [10.263, 1.562, 8.674], [2.354, 8.64, 10.221], [8.074, 7.434, 7.594], [4.642, 2.486, 6.168], [9.298, 1.867, 5.902], [9.106, 3.44, 5.464], [0.16, 0.277, 12.216], [2.879, 0.58, 6.076], [6.456, 10.484, 11.765], [1.53, 5.201, 12.423], [4.71, 0.629, 8.05], [7.489, 8.835, 5.481], [3.287, 6.186, 15.606], [4.408, 0.924, 6.46], [0.006, 5.997, 12.239], [1.711, 0.686, 11.868], [7.22, 0.104, 7.537], [6.194, 5.684, 13.552], [5.75, 8.758, 8.354], [9.016, 5.047, 7.575], [2.831, 7.26, 6.52], [1.69, 2.114, 11.116], [2.354, 10.113, 10.862], [1.318, 0.357, 6.456], [1.547, 7.996, 7.246], [1.566, 3.322, 10.04], [2.14, 6.684, 13.097], [1.506, 4.701, 10.858], [7.268, 7.373, 6.161], [4.265, 6.544, 6.843], [6.544, 8.919, 12.185], [5.257, 3.793, 6.855], [1.049, 0.831, 7.993], [7.316, 7.628, 11.608], [5.643, 7.14, 6.201], [7.098, 10.354, 5.925], [4.503, 2.789, 11.011], [3.91, 8.148, 10.425], [0.276, 7.023, 7.529], [9.381, 1.055, 11.596], [7.331, 6.407, 12.686], [0.264, 3.033, 9.157], [8.124, 0.929, 5.264], [10.176, 7.068, 11.084], [0.03, 3.205, 17.158], [-0.895, 2.158, 24.211], [-0.894, 7.413, 24.209], [4.358, 3.311, 24.633], [6.325, 5.046, 19.142], [4.122, 0.179, 14.213], [7.859, 8.562, 24.634], [7.856, 9.998, 23.105], [-0.874, 0.63, 20.368], [-0.841, 2.58, 19.862], [0.85, 8.56, 24.635], [6.105, 7.414, 24.214], [6.105, 0.909, 22.625], [2.605, 0.908, 22.622], [0.856, 4.747, 23.112], [4.356, 8.562, 24.642], [7.856, 6.12, 24.583], [4.328, 1.624, 19.212], [2.462, 2.881, 17.668], [4.978, 6.931, 17.657], [6.171, 5.504, 17.062], [4.441, 8.546, 18.694], [6.071, 0.567, 20.373], [5.937, 7.388, 20.219], [6.109, 3.635, 22.818], [2.606, 6.16, 22.627], [-0.891, 6.151, 22.63], [3.506, 7.778, 20.23], [-0.893, 3.626, 22.82], [2.605, 7.411, 24.214], [4.353, 0.871, 24.579], [0.854, 9.996, 23.104], [2.531, 0.768, 13.25], [-0.895, 8.875, 22.811], [0.858, 6.118, 24.584], [4.357, 4.751, 23.108], [8.128, 6.524, 17.061], [0.93, 3.5, 19.123], [6.004, 1.356, 17.056], [4.355, 9.999, 23.11], [7.859, 4.749, 23.111], [7.985, 3.746, 19.36], [6.953, 2.237, 19.896], [7.869, 5.095, 21.0], [1.298, 1.668, 16.498], [4.313, 10.309, 21.05], [0.854, 3.308, 24.64], [8.504, 7.544, 19.466], [2.606, 3.634, 22.823], [2.71, 9.83, 18.836], [0.793, 4.908, 20.939], [2.635, 0.781, 20.374], [3.45, 8.78, 14.29], [7.854, 0.868, 24.578], [2.606, 8.882, 22.825], [-0.895, 0.901, 22.626], [0.862, 10.344, 20.971], [4.587, 9.502, 16.76], [6.104, 6.161, 22.63], [9.04, 4.104, 14.794], [9.405, 4.791, 16.664], [7.856, 3.31, 24.638], [4.354, 6.12, 24.582], [2.272, 5.308, 18.626], [6.106, 2.165, 24.207], [2.461, 6.263, 20.517], [6.105, 8.882, 22.823], [0.854, 0.866, 24.576], [2.604, 2.161, 24.208], [-0.737, 6.313, 20.49], [0.809, 7.434, 20.148], [0.172, 1.919, 14.784], [0.928, 1.039, 18.54], [4.896, 3.958, 17.074], [8.644, 8.059, 17.834], [-0.263, 8.026, 17.312], [9.478, 2.589, 12.266], [-0.885, 9.827, 18.813], [-0.422, 3.159, 13.811], [5.991, 9.782, 18.888], [4.884, 6.7, 13.368], [2.222, 7.816, 17.555], [0.764, 5.84, 16.448], [7.888, 10.313, 20.984], [6.132, 10.322, 14.968], [0.924, 9.503, 18.104], [6.144, 10.164, 16.622], [4.311, 2.27, 17.428], [3.403, 1.409, 15.85], [1.072, 10.168, 16.403], [-0.761, 5.024, 18.866], [6.467, 5.576, 15.108], [3.099, 4.484, 12.782], [7.746, 3.94, 17.37], [2.243, 6.219, 17.08], [2.071, 2.636, 20.408], [7.638, 9.195, 16.954], [3.414, 7.097, 14.112], [4.385, 5.221, 20.966], [6.011, 5.864, 20.666]]}, "run_times": ["melt and quench of 2 cells with the learned potential PET-MAD, 64 runs (172 atoms): 4,335 to 5,712 s each on 4 vCPUs (AMD EPYC).", "r²SCAN relaxation, 128 runs (172 atoms): 114 to 1,247 s each on 16 vCPUs (AMD EPYC, Intel Xeon).", "HSE06 single point, 4 runs (172 atoms): 740 to 2,369 s each on 16 vCPUs (AMD EPYC, Intel Xeon)."]}